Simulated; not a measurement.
{"formula": "TlAgMnBr4", "space_group": "P2_1/m", "property": "electric field gradients and quadrupole couplings", "method": {"name": "r²SCAN+U+rVV10 (U = 1.7 eV on Mn)", "program": "dft", "known_error": "In our tests on 74 crystals, none a known magnet or with a U, 83 quadrupole couplings lay typically 10% from the measured ones, but small ones can be far off, and in four salts with nearly degenerate d orbitals Fe's Mössbauer splittings were mostly 1.6 to 3 times too large."}, "notes": ["The gradients are for atoms at rest. Vzz is the tensor's principal value of largest size. A coupling is the size of eQVzz/h, for the isotope's tabulated quadrupole moment Q (Stone, IAEA, INDC(NDS)-0833, 2021). A site's number counts its element's sites in the structure's order.", "Spin–orbit coupling is left out, which can move the gradients at and beside Tl. In our tests it moved some heavy elements' by next to nothing, and Bi's in Bi₂Se₃ by over half.", "We haven't compared a gradient at Tl with measurement, so the known error doesn't cover it.", "The gradients are those of the magnetic state, whose order, uneven filling of the orbitals or slight distortion can give a site a gradient or an asymmetry that the structure's symmetry forbids. Where it makes a site's atoms differ, the largest is given. An NQR line leaves out the hyperfine field of that order, which would split it.", "The remaining notes are on the crystal's structure and ground state.", "In our tests on five chlorides and bromides, the gap in r²SCAN with a U was up to 1.5 eV too narrow.", "With spin–orbit coupling a gap in r²SCAN+U+rVV10 is usually too narrow, so it needn't be nearer the real one than the gap without.", "r²SCAN+U+rVV10 can choose the wrong magnetic order, or give one to a crystal that really has none."], "caution": "Some of these results are doubtful; see the notes after them.", "structure": {"cell": {"a": 6.507, "b": 7.354, "c": 8.937, "beta": 104.37}, "sites": [["Tl", "2e", 0.2127, 0.25, 0.0467], ["Ag", "2e", 0.1718, 0.25, 0.5256], ["Mn", "2e", 0.7656, 0.25, 0.6734], ["Br", "2e", 0.5145, 0.25, 0.4136], ["Br", "2e", 0.6338, 0.25, 0.9113], ["Br", "4f", 0.0447, -0.0014, 0.7198]], "relaxed_in": "r²SCAN+U+rVV10 (U = 1.7 eV on Mn)", "starting_structure": "a calculated one from the Alexandria database"}, "values": {"sites": {"Tl": {"Vzz_1e21_V_per_m2": -5.62, "asymmetry": 0.65}, "Ag": {"Vzz_1e21_V_per_m2": -5.2, "asymmetry": 0.93}, "Mn": {"Vzz_1e21_V_per_m2": 2.6, "asymmetry": 0.81, "isotope": "55Mn", "quadrupole_coupling_size_MHz": 20.8, "highest_NQR_line_MHz": 5.67}, "Br1": {"Vzz_1e21_V_per_m2": -17.7, "asymmetry": 0.44, "Vzz_axis": "along b", "isotope": "79Br", "quadrupole_coupling_size_MHz": 132, "highest_NQR_line_MHz": 68.2}, "Br2": {"Vzz_1e21_V_per_m2": 14.8, "asymmetry": 0.02, "Vzz_axis": "towards a neighbouring Mn", "isotope": "79Br", "quadrupole_coupling_size_MHz": 110, "highest_NQR_line_MHz": 55.3}, "Br3": {"Vzz_1e21_V_per_m2": 5.13, "asymmetry": 0.87, "Vzz_axis": "at 32° to its shortest bond (to Mn)", "isotope": "79Br", "quadrupole_coupling_size_MHz": 38.3, "highest_NQR_line_MHz": 21.4}}}, "ground_state": {"method": "r²SCAN+U+rVV10", "program": "dft", "energy_above_hull_meV_per_atom": 71, "magnetic_order": "antiferromagnetic"}, "notes_on_the_results": {"notes": ["By Löwdin's projections, Br1's p orbital along the axis of Vzz holds 1.95 electrons, and the two across it 1.80 each on average; Br2's p orbital along the axis of Vzz holds 1.76 electrons, and the two across it 1.88 each on average; Br3's p orbital along the axis of Vzz holds 1.81 electrons, and the two across it 1.84 each on average. These counts move charge from anions to cations, so they compare only between sites with like neighbours, and to about 0.03 electron. In our tests an imbalance of under 0.2 electron followed the gradient poorly.", "Where the asymmetry is near 1, Vzz's sign and axis say little.", "The remaining notes are on the crystal's structure and ground state.", "In rougher runs, whose k-points may differ, another magnetic order lies only 1.7 meV per Mn above the one that is given, and has a gap in r²SCAN+U+rVV10 that is about 0.3 eV wider."]}, "run_times": {"this_property": ["r²SCAN+U+rVV10 single point with electric field gradients (14 atoms, 90 k-points, spin-polarised): 57 s on 16 vCPUs (Intel Xeon).", "r²SCAN+U+rVV10 single point (14 atoms, 90 k-points, spin-polarised): 73 s on 16 vCPUs (Intel Xeon).", "Together these used 35 vCPU-minutes."]}}